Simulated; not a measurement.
{"formula": "Ni2MnGa", "space_group": "C2/m", "property": "magnetic moments under pressure", "method": {"name": "r²SCAN, from cells of slightly less and more volume with the shape and atoms relaxed, at 0 K", "program": "dft", "known_error": "In our tests of r²SCAN on three strongly magnetic metals, the net moment's fall with pressure was within 12% of the measured one in two of them, but three times too small in YFe₂, and in 29 crystals whose d ln m/d ln V was 1 or more, another meta-GGA found no magnetic order in half, and typically differed by a factor of two in the rest."}, "notes": ["The remaining notes are on the crystal's structure and ground state.", "r²SCAN can give a metal moments that are too large, or that the real one lacks, and can choose the wrong order."], "structure": {"cell": {"a": 21.205, "b": 5.497, "c": 4.191, "beta": 101.51}, "sites": [["Ni", "4g", 0, 0.2498, 0], ["Ni", "8j", 0.1002, 0.2501, 0.6744], ["Ni", "8j", 0.1997, 0.2499, 0.2414], ["Mn", "2c", 0, 0, 0.5], ["Mn", "4i", 0.2003, 0, 0.738], ["Mn", "4i", 0.4003, 0, 0.8329], ["Ga", "2d", 0, 0.5, 0.5], ["Ga", "4i", 0.1, 0, 0.1674], ["Ga", "4i", 0.3001, 0, 0.2623]], "relaxed_in": "r²SCAN", "starting_structure": "a calculated one from the Open Quantum Materials Database"}, "values": {"log_moment_slope_with_log_volume": 0.48, "hydrostatic_bulk_modulus_GPa": 167}, "measured": ["Measured on Ni2MnGa (L2_1, Fm-3m): bulk modulus 146 GPa."], "ground_state": {"method": "r²SCAN", "program": "dft", "energy_above_hull_meV_per_atom": 0, "magnetic_order": "ferromagnetic"}, "notes_on_the_results": {"notes": ["With 2% less and more volume (steps of 0.02 in ln V), and the shape and atoms relaxed, in the same magnetic order, the pressure changes by +3.50 and −3.16 GPa, which is a bulk modulus of 167 GPa. Each 1% of volume changes a by 0.31%, b by 0.40% and c by 0.28%, and the angles too.", "The integral of the spin density's size, which is 1.29 μB per atom, changes by −0.92% when squeezed and by +1.00% when stretched, so d ln m/d ln V is 0.48. The net moment changes by −0.038 and +0.046 μB per formula unit."]}, "run_times": {"this_property": ["r²SCAN relaxation in a fixed cell, 9 runs (20 atoms, 384 k-points, spin-polarised): from 63 s (1 step) to 2.1 min (3 steps) on 16 vCPUs (AMD EPYC), summing to 15 min."]}}